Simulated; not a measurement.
{"formula": "Ni2InGe", "space_group": "P2_1/m", "property": "orbital make-up of the electronic states", "method": {"name": "r²SCAN, with Löwdin's projections of the states", "program": "our DFT code", "known_error": "In our tests on 61 crystals, our DFT code and VASP agreed within 0.05 eV on a centre and 1 point on a share nine times in ten, but another choice of orbitals often changes a share by 10 to 60% of itself, and typically moves a centre by 0.1 eV, or by 0.3 for an early metal's d and 0.7 for a metal's p."}, "notes": ["Our DFT code projects the states on free atoms' orbitals, made orthogonal by Löwdin's method, and our own script averages over energy, so counts and shares are approximate.", "A shell's centre is the mean energy of the middle 80% of its filled states, over all its element's atoms, and its marks are the means around their 10% and 90% points. Its count includes its share of the bonds, so a formally empty shell has one too.", "Energies are from the Fermi level, and states are counted down to −12 eV, or −17 for In 5s, In 5p, Ge 4s and Ge 4p. A shell may have gaps between its marks, so its centre is a mean and needn't be a level. Weight in a distant band can pull a mark far out, and the centre too.", "Densities of states are of both spins, and are converged to about 5%, except beside narrow peaks and in dips. Those at the Fermi level are averaged over about 0.1 eV, so beside a steep edge they take in its tail.", "The rest of the states lies in shells that aren't named, such as most elements' outer s, or in no orbital, as between the atoms. Most metals' empty p shells aren't projected on, so their neighbours' counts and shares take in part of that weight.", "These states are calculated without spin–orbit coupling, which would split In 5p."], "values": {"filled_shells": {"Ni 3d": {"electrons_per_atom": 8.9, "centre_eV": -2.08, "lower_mark_eV": -3.6, "upper_mark_eV": -1.1}, "In 5s": {"electrons_per_atom": 1.2, "centre_eV": -5.5, "lower_mark_eV": -8.3, "upper_mark_eV": -2.1}, "In 5p": {"electrons_per_atom": 2.1, "centre_eV": -3.47, "lower_mark_eV": -8.6, "upper_mark_eV": -0.7}, "Ge 4s": {"electrons_per_atom": 1.5, "centre_eV": -8.97, "lower_mark_eV": -11.2, "upper_mark_eV": -3.4}, "Ge 4p": {"electrons_per_atom": 2.9, "centre_eV": -3.88, "lower_mark_eV": -7.1, "upper_mark_eV": -1.0}}, "states_at_the_fermi_level_per_eV_per_atom": 0.39, "mean_states_per_eV_per_atom_in_ranges_from_the_fermi_level": {"−1.5 to 0 eV": 0.97, "−0.3 to 0 eV": 0.41, "0 to 0.3 eV": 0.4, "0 to 1.5 eV": 0.38}, "shares_at_the_fermi_level_percent": {"Ni 3d": 47, "Ge 4p": 22, "In 5p": 18, "In 5s": 3, "Ge 4s": 3, "the rest": 6}, "states_at_the_fermi_level_per_eV_per_atom_of_its_element": {"Ni 3d": 0.36, "In 5s": 0.054, "In 5p": 0.28, "Ge 4s": 0.051, "Ge 4p": 0.34}}, "structure": {"cell": {"a": 3.814, "b": 5.039, "c": 6.355, "beta": 96.64}, "sites": [["Ni", "4f", 0.203, -0.0008, 0.2003], ["In", "2e", 0.744, 0.25, 0.4234], ["Ge", "2e", 0.3139, 0.25, 0.8981]], "relaxed_in": "r²SCAN", "starting_structure": "a calculated one from the Alexandria database"}, "ground_state": {"method": "r²SCAN", "program": "our DFT code", "energy_above_hull_meV_per_atom": 48, "magnetic_order": "none"}, "notes_on_the_results": {"notes": ["Within 1.5 eV of the Fermi level the density of states, per eV and atom and averaged over about 0.1 eV, is highest (2.22) at −1.35 eV. Within 1.5 eV of the Fermi level it is lowest (0.30) at the upper end of that range."]}, "run_times": {"this_property": ["Our DFT code, r²SCAN single point with density of states (8 atoms, 378 k-points, 2,431-point k-mesh for the density of states): 30 s on 16 vCPUs (AMD EPYC)."]}}